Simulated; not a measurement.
{"series": "Ir(CH3NC(CH3)NCH2)(CO)2*, on the clean faces of conductors", "what_changes": "the face", "about": "These values are gathered from the members' own records, and the series may have further members that aren't given here. A pair of members is compared in the methods that have both. The methods disagree on it if two put it in opposite orders, each by more than any stated margin, and it's otherwise too close to tell if one is within that margin. Signs are counted likewise. A percentage is null where the mean size is within the margin. Agreement between methods doesn't show that they're right.", "quantities": [{"quantity": "the energy of Ir(solid) + 6 CH4(g) + 2 NH3(g) + 2 H2O(g) → Ir(CH3NC(CH3)NCH2)(CO)2* + 13 H2(g), in eV", "methods_and_checks": ["Plane-wave PAW DFT. rev-vdW-DF2 made the structures and vibrations, from starts that learned potentials proposed, and r²SCAN+rVV10, optB88-vdW and RPBE are single points on those structures. optB88-vdW is close kin to rev-vdW-DF2, so their agreement shows little, and RPBE has no dispersion, so it binds large fragments too weakly. A star marks what is adsorbed. Each fragment is alone in its cell on a clean face, where a film that grows is crowded and rough. Energies are electronic, with no zero-point energy unless they say so. Against 9 binding energies of H, O and small molecules on Ru, Rh and Ir, derived from measurements, the mean absolute error was 0.33 eV (29% of the mean size) in rev-vdW-DF2, 0.49 (43%) in r²SCAN+rVV10, 0.33 (29%) in optB88-vdW and 0.29 (25%) in RPBE. In rev-vdW-DF2, all of them were too strong. RPBE's error is mostly that of NH₃ and two alkanes, which it binds too weakly or not at all. In rev-vdW-DF2, 7 differences between them of over 0.2 eV (0.61 on average) were 25% off, and 100% had the right sign. So rev-vdW-DF2 missed our pass mark (0.2 eV and 25%, with differences under 50% off and 85% right in sign). Trends between faces are barely tested. No measured case had a halogen, a precursor or a large ligand, or was on Mo or a compound. In all 26 whole reactions that were checked against tabulated enthalpies (of metal halides, carbonyls and RuO₄), all four methods put the way from the gaseous precursor to the film too far uphill, by a mean 1.6 to 1.9 eV a molecule (47% to 57% of the mean size). Their spread doesn't show this error, and how it's shared among the steps is unknown."], "members": [{"member": "Ir(111)", "rev-vdW-DF2": 5.85, "r²SCAN+rVV10": 6.51, "optB88-vdW": 5.64, "RPBE": 9.0}, {"member": "IrAl(110)", "rev-vdW-DF2": 6.55, "r²SCAN+rVV10": 7.39, "optB88-vdW": 6.31, "RPBE": 9.13}], "agreement": {"margin": 0.05, "all methods but RPBE": {"on_each_member's_sign": {"agree": 2, "disagree": 0}, "on_each_pair's_order": {"agree": 1, "disagree": 0}}, "all methods": {"on_each_member's_sign": {"agree": 2, "disagree": 0}, "on_each_pair's_order": {"agree": 1, "disagree": 0}}, "r²SCAN+rVV10 against rev-vdW-DF2": {"on_each_member's_sign": {"agree": 2, "disagree": 0}, "on_each_pair's_order": {"agree": 1, "disagree": 0}, "mean_difference": 0.75, "mean_absolute_difference_as_percent_of_the_mean_size": 12.1, "mean_absolute_difference_in_changes_between_members_as_percent_of_their_mean_size": 25.7}, "optB88-vdW against rev-vdW-DF2": {"on_each_member's_sign": {"agree": 2, "disagree": 0}, "on_each_pair's_order": {"agree": 1, "disagree": 0}, "mean_difference": -0.225, "mean_absolute_difference_as_percent_of_the_mean_size": 3.6, "mean_absolute_difference_in_changes_between_members_as_percent_of_their_mean_size": 4.3}, "RPBE against rev-vdW-DF2": {"on_each_member's_sign": {"agree": 2, "disagree": 0}, "on_each_pair's_order": {"agree": 1, "disagree": 0}, "mean_difference": 2.87, "mean_absolute_difference_as_percent_of_the_mean_size": 46.2, "mean_absolute_difference_in_changes_between_members_as_percent_of_their_mean_size": 81.4}}}]}